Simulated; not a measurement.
{"material": "P6₃/mmc Cr₂AlC(0001) on P-3m1 Sc₂C(0001)", "family": "joints between two conductors", "design": {"substrate": "Sc2C", "film": "Cr2AlC", "fit": 1}, "method": "One abrupt interface between two stoichiometric slabs in vacuum, at 0 K, with the film strained to the substrate. Indices are on the axes of each space group's standard setting. Each crystal was relaxed beforehand in r²SCAN+rVV10 in VASP. The learned potential PET-MAD ranked its faces and endings, and with D3 chose the arrangement, and but for magnetic metals and some other magnets set the film's thinning and inner displacements and each slab's far face, which DFT holds as they are. r²SCAN+rVV10 in our DFT code (PAW, 480 eV, dipole correction) relaxed up to 6 Å on each side of the interface, and the same atoms of each slab alone, for up to three pairs of endings. The values are those of the pair with the highest work of separation less the cost of its two cuts, which is the potential's less what the bare slabs gain in DFT.", "check_against_measurements": {"summary": "The works were compared with published values for 30 pairs. The 6 pairs of solid elements, whose values rest on estimated surface energies, were 0.27 J/m² off (root mean square), but the 24 of a metal on a carbide, nitride or boride, mostly measured as liquid drops and then raised by 28% (the median by which the solid metals' calculated surface energies exceed their liquids' measured surface tensions), were 1.3 J/m² too high on average, and their differences hardly beat predicting none (1.15 against 1.26 J/m²). The work functions of 41 faces, nearly all of elements, were 0.31 eV off, and 0.11 eV too low on average. Works between other compounds, and the distance, are unchecked. About a fifth of the library was added after this comparison: most of its magnets, ordered alloys and semimetals, every crystal of over 24 atoms, and those with Pr, Nd or a noble gas.", "properties": {"work of separation": {"bar": "missed, with an error in a change of 1.18 J/m², against a bar of 0.45 and 1.44 for predicting no change", "least_change_taken_as_resolved": "1.45 J/m²"}, "contact potential": {"bar": "missed, with an error in a change of 0.41 eV, against a bar of 0.30 and 0.82 for predicting no change", "least_change_taken_as_resolved": "0.45 eV"}}}, "warnings": ["Cr₂AlC is taken to have no magnetic order, and so has no spin here, whether or not r²SCAN would give it a moment.", "Nothing tests how far the two crystals would react in time, or whether this interface could be grown. Other faces, endings or oxygen contents can give very different values."], "caution": "Some of these results are doubtful; see the notes after them.", "substrate": {"formula": "Sc2C", "space_group": "P-3m1", "lattice_lengths_A": [3.322, 3.322, 5.645], "face": "(0001)", "cells_in_the_ending": 1, "outer_planes_before_relaxing": "Sc, C at 1.2 Å, Sc at 2.5 Å", "on_the_relaxed_bare_face": "each element's outermost atom lies at a depth of 0.0 Å for Sc and 1.1 Å for C", "bare_work_function_eV": 4.23}, "film": {"formula": "Cr2AlC", "space_group": "P6_3/mmc", "lattice_lengths_A": [2.824, 2.824, 12.603], "face": "(0001)", "cells_in_the_ending": 1, "outer_planes_before_relaxing": "Cr, C at 1.1 Å, Cr at 2.1 Å", "on_the_relaxed_bare_face": "each element's outermost atom lies at a depth of 0.0 Å for Cr, 1.0 Å for C and 4.1 Å for Al", "note": "The lattice lengths are the unstrained crystal's, and the bare levels the strained film's.", "bare_work_function_eV": 4.67}, "fit": "4 cells of Cr₂AlC(0001) on 3 of Sc₂C(0001), with [2-1-10] along [1-100], in 28.7 Å² and 59 atoms; the film is strained by +1.9% and +1.9% in the plane and −1.6% along its normal", "values": {"work_of_separation_J_per_m2": 3.2, "shortest_distance_across_A": 2.72, "contact_potential_eV": 0.44}, "standard_errors": {}, "definitions": {"work_of_separation_J_per_m2": "The energy to part the interface into two relaxed slabs, with the film still strained.", "shortest_distance_across_A": "The shortest distance between an atom of the substrate and one of the film.", "contact_potential_eV": "The film's work function less the substrate's, on the bare faces that join."}, "search": ["the learned potential PET-MAD, with D3's dispersion, relaxed 32 placings of 2 pairs of endings, and has a work of separation of 3.64 J/m² for this one", "Sc₂C ends, before relaxing and in one cell of its face, in Sc, C at 1.2 Å, Sc at 2.5 Å", "Cr₂AlC ends, before relaxing and in one cell of its face, in Cr, C at 1.1 Å, Cr at 2.1 Å"], "other_endings": ["in the same DFT with Cr₂AlC ending in Al, Cr at 2.1 Å, which ranks 0.26 J/m² behind: contact potential +0.28 eV and work of separation 2.88 J/m², with a bare work function of 4.51 eV for Cr₂AlC and Al–Sc nearest across (its joined cell's furthest atom, of Al, moved 0.19 Å; less sure, for a rearranged bare slab)"], "bonding": "shortest distance across 2.72 Å (Cr–Sc, the film's atom first); contacts within 1.17 times their covalent radii and 0.7 Å of both atoms' shortest: Cr–Sc 27.9 per nm² at 2.72–3.42 Å", "structure": {"cell_A": [[0.0, 5.754, 0.0], [-4.983, -2.877, 0.0], [0.0, 0.0, 40.32]], "symbols": "Sc C Sc Sc C Sc Sc C Sc Sc C Sc Sc C Sc Sc C Sc Sc C Sc Sc C Sc Sc C Sc Al Cr C Cr Al Cr C Cr Al Cr C Cr Al Cr C Cr Al Cr C Cr Al Cr C Cr Al Cr C Cr Al Cr C Cr", "substrate_atoms": 27, "positions_from_the_learned_potential_A": [[-1.65, 0.95, 6.87], [-3.31, -0.01, 8.04], [-3.31, 1.91, 9.3], [-1.66, 0.96, 12.33], [-3.32, -0.0, 13.56], [-3.32, 1.92, 14.8], [-1.67, 0.91, 17.93], [-3.33, -0.03, 19.12], [-3.3, 1.9, 20.4], [-3.31, 3.83, 6.87], [-4.97, 2.87, 8.04], [-4.97, -0.97, 9.3], [-3.32, -1.92, 12.33], [0.0, 0.0, 13.56], [-0.0, 1.92, 14.8], [-3.35, 3.81, 17.93], [-0.01, 5.72, 19.12], [-0.04, 1.91, 20.41], [-4.97, 0.95, 6.87], [-1.65, 2.87, 8.04], [-1.65, 4.79, 9.3], [-4.98, 0.96, 12.33], [-1.66, 2.88, 13.56], [-1.66, 4.8, 14.8], [-4.98, 0.93, 17.93], [-1.67, 2.84, 19.07], [-1.68, 4.71, 20.39], [-2.51, 4.12, 33.45], [-1.68, 2.68, 31.3], [-3.34, 2.68, 30.27], [-2.51, 4.12, 29.2], [-1.68, 2.68, 27.13], [-2.52, 4.12, 25.04], [-3.34, 2.65, 23.98], [-1.69, 2.69, 22.94], [-2.51, 1.24, 33.45], [-1.68, -0.2, 31.3], [-3.34, -0.2, 30.27], [-2.51, 1.24, 29.2], [-1.68, -0.2, 27.13], [-2.5, 1.24, 25.04], [-3.35, -0.2, 23.96], [-1.69, -0.12, 22.97], [-0.02, 5.56, 33.45], [-4.17, 1.24, 31.3], [-0.85, 4.12, 30.27], [-0.02, 5.56, 29.2], [-4.17, 1.24, 27.13], [-0.02, 5.56, 25.04], [-0.88, 4.15, 23.96], [-4.22, 1.21, 22.96], [-0.02, 2.68, 33.45], [-4.17, -1.64, 31.3], [-0.85, 1.24, 30.27], [-0.02, 2.68, 29.2], [-4.18, -1.63, 27.13], [-0.02, 2.7, 25.04], [-0.82, 1.27, 23.97], [-4.12, -1.67, 22.96]], "relaxed_positions_A": [[-1.65, 0.95, 6.87], [-3.31, -0.01, 8.04], [-3.31, 1.91, 9.3], [-1.66, 0.96, 12.33], [-3.32, 0.0, 13.56], [-3.32, 1.92, 14.8], [-1.68, 0.95, 18.01], [-3.33, -0.01, 19.18], [-3.32, 1.92, 20.47], [-3.31, 3.83, 6.87], [-4.97, 2.87, 8.04], [-4.97, -0.97, 9.3], [-3.32, -1.92, 12.33], [0.0, 0.0, 13.56], [0.0, 1.92, 14.8], [-3.35, 3.83, 18.01], [-0.02, 5.75, 19.18], [-0.02, 1.94, 20.48], [-4.97, 0.95, 6.87], [-1.65, 2.87, 8.04], [-1.65, 4.79, 9.3], [-4.98, 0.96, 12.33], [-1.66, 2.88, 13.56], [-1.66, 4.8, 14.8], [-4.99, 0.95, 18.01], [-1.68, 2.87, 19.16], [-1.68, 4.76, 20.46], [-2.51, 4.11, 33.46], [-1.69, 2.67, 31.31], [-3.35, 2.67, 30.28], [-2.51, 4.11, 29.22], [-1.68, 2.67, 27.15], [-2.52, 4.12, 25.08], [-3.34, 2.64, 24.04], [-1.69, 2.67, 23.01], [-2.51, 1.24, 33.46], [-1.69, -0.2, 31.31], [-3.35, -0.2, 30.28], [-2.51, 1.24, 29.22], [-1.69, -0.21, 27.16], [-2.52, 1.22, 25.09], [-3.35, -0.22, 23.99], [-1.67, -0.13, 23.04], [-0.02, 5.55, 33.46], [-4.18, 1.24, 31.31], [-0.86, 4.11, 30.28], [-0.02, 5.55, 29.22], [-4.17, 1.23, 27.16], [-0.03, 5.55, 25.11], [-0.88, 4.13, 24.03], [-4.23, 1.21, 23.03], [-0.02, 2.68, 33.46], [-4.18, -1.64, 31.31], [-0.86, 1.24, 30.28], [-0.02, 2.67, 29.22], [-4.18, -1.64, 27.16], [-0.02, 2.68, 25.08], [-0.82, 1.26, 24.04], [-4.14, -1.71, 23.02]], "largest_force_eV_per_A": 0.061}, "notes_on_the_results": {"warnings": ["Alone, the slab of Sc₂C has rearranged, moving an atom of Sc by 1.8 Å. Its bare levels are that slab's, and the work is measured against it."]}, "run_times": ["structure search with the learned potential PET-MAD and D3 (59 atoms): 52 s on 16 vCPUs (Intel Xeon).", "r²SCAN+rVV10 relaxation of a slab in our DFT code, 4 runs (32 to 59 atoms): 45 to 195 s each on 16 vCPUs (Intel Xeon).", "r²SCAN+rVV10 single point of a slab in our DFT code, 4 runs (32 to 59 atoms): 59 to 252 s each on 16 vCPUs (Intel Xeon).", "r²SCAN+rVV10 relaxation of a slab in our DFT code (27 atoms): 145 s on 16 vCPUs (Intel Xeon).", "r²SCAN+rVV10 single point of a slab in our DFT code (27 atoms): 122 s on 16 vCPUs (Intel Xeon)."]}